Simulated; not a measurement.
{"formula": "In2Sn", "space_group": "C2/m", "property": "optical response and colour of a metal", "method": {"name": "r²SCAN", "program": "dft", "known_error": "In our tests on 21 metals, its reflectance near 633 nm missed the measured one by 4 percentage points in the median, but by 19 to 28 in copper, TiN and AuAl₂, and in an earlier test by 38 in VN."}, "notes": ["The spectrum is that of independent particles, without local fields or spin–orbit coupling. The free electrons' damping isn't calculated, but taken as 0.1 eV. The transitions between bands are smeared by 0.1 eV, and their lifetimes, which would smooth peaks and dips, are left out.", "A reflectance is a flat surface's at normal incidence, and the colour is that of its mirror reflection in daylight. They and ε are means over polarisations. The film is free-standing and has that mean ε, and the sunlight is AM1.5G. The sphere is far smaller than the wavelength, and a value for a range is a mean over photon energy.", "The lowest plasmon is taken as the first energy at which ε₁ rises through zero with an ε₂ under 2, or under 5 if that zero is sharp. The strongest peak of energy loss can lie far higher. Over 8 eV ε₁ often grazes zero, so the plasmon can be many eV wide, and another zero could have counted. Its energy hasn't been tested against measurement.", "The remaining notes are on the crystal's structure and ground state.", "r²SCAN puts grey tin, the reference for Sn, about 0.1 eV per atom too far below white tin, the metal (against the real difference in Mehl et al., arXiv:2010.07168). So a metal's formation energy can be about 0.1 eV too high for each Sn atom, as our fit to measured intermetallics also finds, with a wide scatter. That changes its energy above the hull only where elemental Sn is a competing phase."], "caution": "The crystal's structure or ground state is in some doubt; see the notes after the results.", "values": {"unscreened_plasma_energy_of_free_electrons_eV": 7.54, "least_unscreened_plasma_energy_over_polarisations_eV": 6.56, "polarisation_of_plasmon_and_onset": "in the direction in which the crystal conducts best", "lowest_plasmon_eV": 11.89, "interband_onset_eV": null, "reflectance_percent": {"450 nm": 85, "550 nm": 86, "633 nm": 85, "650 nm": 84}, "permittivity_at_633_nm": {"ε1": -37, "ε2": 26}, "interband_ε2": {"0.5 eV": 134, "0.75 eV": 96, "1 eV": 71, "1.25 eV": 51, "1.5 eV": 38, "2 eV": 23, "3 eV": 6.3, "5 eV": 2.4}, "plasmonic_quality_−ε1/ε2_at_633_nm": 1.4, "colour_CIELAB": {"L*": 94, "a*": 0, "b*": 0, "C*": 1}, "sunlight_absorbed_by_an_opaque_piece_percent": 15, "daylight_through_a_10_nm_film_percent": 13, "width_of_hyperbolic_range_eV": 0.0, "absorption_of_a_small_sphere_in_water_um2_per_um3": {"400 to 700 nm": 5.6, "700 to 1350 nm": 1.6}, "mean_interband_ε2_from_800_to_2500_nm": 74}, "structure": {"cell": {"a": 12.383, "b": 4.118, "c": 7.417, "beta": 119.82}, "sites": [["In", "4i", -0.0406, 0, 0.175], ["In", "4i", 0.3015, 0, 0.8319], ["Sn", "4i", 0.3772, 0, 0.4895]], "relaxed_in": "r²SCAN", "starting_structure": "a calculated one from the Alexandria database"}, "ground_state": {"method": "r²SCAN", "program": "dft", "energy_above_hull_meV_per_atom": 62, "magnetic_order": "none"}, "notes_on_the_results": {"notes": ["The free electrons' plasma energy is 7.54 eV (8.6 along b, 7.4 nearly perpendicular to the ab plane and 6.6 at 8° from a). The plasmon is given for light polarised in the direction in which the crystal conducts best. With the transitions between bands, the lowest plasmon lies at 11.89 eV, where that polarisation's ε₁ rises through zero and ε₂, with the free electrons' part, is 0.20.", "For light polarised in the direction in which the crystal conducts best, the ε₂ of the transitions between bands is already over 1 at 0.3 eV, the lowest energy that is looked at, so no onset is given. A clear window, in which it stays under 1 just above the plasmon, is looked for only where the plasmon lies under 5 eV.", "At 633 nm, depending on the polarisation, the reflectance runs from 82 to 88%, a contrast of 6 points.", "The absorption of a small sphere of it in water has no strong, clear peak between 0.5 and 5 eV, but rises to 115 μm² per μm³ by 5 eV. The sphere's plasmon needs ε₁ near −3.5 and a small ε₂.", "The remaining notes are on the crystal's structure and ground state.", "The crystal's relaxation moved far from the starting structure."]}, "run_times": {"this_property": ["r²SCAN single point with independent-particle optics (6 atoms, 384 k-points, 192-point k-mesh for the optics, 88 bands, k·p interpolation between the k-points): 81 s on 4 vCPUs (AMD EPYC)."]}}